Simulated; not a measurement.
{"formula": "BaMgRu2O8", "space_group": "P-3", "property": "refractive index and optical absorption", "method": {"name": "r²SCAN by independent particles, moved to HSE06's gap, without excitons, local fields, phonons or spin–orbit coupling", "program": "dft", "known_error": "We have no test on magnets, and in our tests on 54 other crystals with direct gaps over 1.2 eV, it missed the refractive index measured below the gap by 3% on average."}, "notes": ["The onsets share the error of HSE06's gap. In our one test on a magnet of a 4d or 5d metal HSE06's gap was about 2 eV wider than the measured one, and in 44 magnetic insulators of 3d metals it missed by 0.7 eV on average.", "The remaining notes are on the crystal's structure and ground state.", "r²SCAN can choose the wrong magnetic order, or give one to a crystal that really has none."], "caution": "Some of these results are doubtful; see the notes after them.", "structure": {"cell": {"a": 5.39, "c": 7.398}, "sites": [["Ba", "1a", 0, 0, 0], ["Mg", "1b", 0, 0, 0.5], ["Ru", "2d", "1/3", "2/3", 0.2697], ["O", "2d", "1/3", "2/3", 0.0304], ["O", "6g", 0.0546, 0.3182, 0.3242]], "relaxed_in": "r²SCAN", "starting_structure": "a calculated one from the Alexandria database"}, "values": {"refractive_index_at_long_wavelengths": 2.06, "electronic_permittivity": 4.26, "refractive_index_at_589_nm": 2.18, "refractive_index_at_589_nm_by_polarisation": {"across c": 2.2, "along c": 2.13}, "birefringence_at_long_wavelengths": 0.069, "birefringence_at_589_nm": 0.073, "abbe_number": null, "onset_of_direct_absorption_at_1_per_μm_eV": 2.64, "onset_above_band_gap_eV": 0.05, "onset_of_direct_absorption_at_10_per_μm_eV": 2.81, "direct_absorption_at_589_nm_per_μm": 0, "efficiency_of_an_ideal_solar_cell_0.5_μm_thick_by_direct_absorption_percent": 8.3}, "ground_state": {"method": "r²SCAN", "program": "dft", "energy_above_hull_meV_per_atom": 95, "magnetic_order": "antiferromagnetic"}, "notes_on_the_results": {"notes": ["Every transition is moved up by 1.31 eV, which makes the least direct gap 2.62 eV, as in HSE06. The band gap in HSE06 is 2.59 eV, and without phonons nothing is absorbed between the two.", "The transition across r²SCAN's least direct gap is forbidden or nearly so: its Kane energy 2|p|²/m is under 0.01 eV. No transition at that point up to 3.0 eV higher has a mean Kane energy of 1 eV.", "The polarisations' onsets lie close together: their spread, from where one reaches 1 per μm to where all do, is 0.03 eV.", "Up to 10 eV, the mean ε₂, smoothed by 0.1 eV, has 5 peaks, of which the lowest in energy and the most prominent are 1.4 at 2.9 eV, 4.9 at 4.8 eV, 7.1 at 6.5 eV and 4.9 at 8.7 eV.", "The mean index rises by 0.1591 from 656 to 486 nm, for an Abbe number of 7.4, which doesn't count, since the crystal absorbs at or near those wavelengths.", "Sunlight (AM1.5G) offers 5.1 mA/cm² above the band gap of 2.59 eV, of which a film 500 nm thick on a mirror, with no reflection at its front, absorbs 4.0. With only the radiative loss of a perfect absorber with that gap, a film's efficiency would be 8.3%. That is as uncertain as the absorption near the edge.", "The shift exceeds the gap that it corrects, so the strength of the absorption near the edge is uncertain. Where that absorption is strong, the index is uncertain too, even at long wavelengths. In a magnet one shift for all transitions is crude, and those within an ion's own shell, which colour many such crystals, are missing.", "The remaining notes are on the crystal's structure and ground state.", "Without a U, the gap in r²SCAN of a compound with moments on an open d shell can be several times too narrow.", "The ground state leaves out spin–orbit coupling, which is strong on Ru, and can change or remove the moments, and with them the order and any gap."]}, "run_times": {"this_property": ["HSE06 single point with band energies (24 atoms, 32 k-points, bands at 3 k-points, spin-polarised): 85 s on 16 vCPUs (AMD EPYC).", "r²SCAN single point with independent-particle optics, 2 runs (24 atoms, 96 k-points, spin-polarised): 21 s (1 k-point for the optics, 62 empty bands) and 8.4 min (107 empty bands, k·p interpolation between the k-points) on 16 vCPUs (AMD EPYC).", "Together these used 2.7 vCPU-hours."]}}